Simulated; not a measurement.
{"formula": "Zr3TiFe8", "space_group": "R3m", "property": "orbital make-up of the electronic states", "method": {"name": "r²SCAN, with Löwdin's projections of the states", "program": "our DFT code", "known_error": "In our tests on 61 crystals, our DFT code and VASP agreed within 0.05 eV on a centre and 1 point on a share nine times in ten, but another choice of orbitals often changes a share by 10 to 60% of itself, and typically moves a centre by 0.1 eV, or by 0.3 for an early metal's d and 0.7 for a metal's p."}, "notes": ["Our DFT code projects the states on free atoms' orbitals, made orthogonal by Löwdin's method, and our own script averages over energy, so counts and shares are approximate.", "A shell's centre is the mean energy of the middle 80% of its filled states, over all its element's atoms, and its marks are the means around their 10% and 90% points. Its count includes its share of the bonds, so a formally empty shell has one too.", "Energies are from the Fermi level, and states are counted down to −12 eV, or −17 for Zr 4d and Ti 3d. A shell may have gaps between its marks, so its centre is a mean and needn't be a level. Weight in a distant band can pull a mark far out, and the centre too.", "Densities of states are of both spins, and are converged to about 5%, except beside narrow peaks and in dips. Those at the Fermi level are averaged over about 0.1 eV, so beside a steep edge they take in its tail.", "The rest of the states lies in shells that aren't named, such as most elements' outer s, or in no orbital, as between the atoms. Most metals' empty p shells aren't projected on, so their neighbours' counts and shares take in part of that weight.", "The remaining notes are on the crystal's structure and ground state.", "r²SCAN puts the magnetic metals Cr, Fe and Co too low in energy beside many of their compounds, so one that has been made can seem unstable, most of all where that element is among its competing phases.", "r²SCAN can give a metal moments that are too large, or that the real one lacks, and can choose the wrong order."], "structure": {"cell": {"a": 4.975, "c": 24.377}, "sites": [["Zr", "3a", 0, 0, 0], ["Zr", "3a", 0, 0, 0.1263], ["Zr", "3a", 0, 0, 0.5036], ["Ti", "3a", 0, 0, 0.6271], ["Fe", "3a", 0, 0, 0.3139], ["Fe", "3a", 0, 0, 0.8142], ["Fe", "9b", 0.167, 0.833, 0.3966], ["Fe", "9b", 0.1668, 0.8332, 0.8983]], "relaxed_in": "r²SCAN", "starting_structure": "a calculated one from the Materials Project"}, "values": {"filled_shells": {"Zr 4d": {"electrons_per_atom": 3.2, "centre_eV": -2.4, "lower_mark_eV": -4.5, "upper_mark_eV": -0.8}, "Ti 3d": {"electrons_per_atom": 2.8, "centre_eV": -1.92, "lower_mark_eV": -4.0, "upper_mark_eV": -0.7}, "Fe 3d": {"electrons_per_atom": 6.7, "centre_eV": -2.6, "lower_mark_eV": -4.3, "upper_mark_eV": -1.0}}, "states_at_the_fermi_level_per_eV_per_atom": 0.61, "mean_states_per_eV_per_atom_in_ranges_from_the_fermi_level": {"−1.5 to 0 eV": 1.07, "−0.3 to 0 eV": 0.55, "0 to 0.3 eV": 0.62, "0 to 1.5 eV": 1.15}, "shares_at_the_fermi_level_percent": {"Fe 3d": 47, "Zr 4d": 23, "Ti 3d": 9, "the rest": 21}, "states_at_the_fermi_level_per_eV_per_atom_of_its_element": {"Zr 4d": 0.57, "Ti 3d": 0.62, "Fe 3d": 0.43}}, "ground_state": {"method": "r²SCAN", "program": "our DFT code", "energy_above_hull_meV_per_atom": 2, "magnetic_order": "ferrimagnetic"}, "notes_on_the_results": {"notes": ["Within 1.5 eV of the Fermi level the density of states, per eV and atom and averaged over about 0.1 eV, is highest (2.02) at −1.25 eV. It stays above half of that from −2.03 to −0.78 eV, which reaches beyond those 1.5 eV. Within 1.5 eV of the Fermi level it is lowest (0.21) at −0.50 eV."]}, "run_times": {"this_property": ["Our DFT code, r²SCAN single point with density of states (12 atoms, 9×9×9 k-mesh, 16×16×16 k-mesh for the density of states, spin-polarised): 3.2 min on 16 vCPUs (AMD EPYC)."]}}